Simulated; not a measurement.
{"formula": "WCo5Ga4", "space_group": "P4/mmm", "property": "magnetic ground state among collinear orders", "method": {"name": "r²SCAN", "program": "dft", "known_error": "On metals of V to Ni other than oxides and halides in our tests, it told rightly whether a magnet has a net moment or is an antiferromagnet in 82 of 96, made strong magnets' net moments 14% too large on average, and gave moments to 13 of 22 that have no magnetic order. Its competing phases and elements may have used any of our builds. Put on one zero, their energies agreed within 0.13 meV per atom in nine of ten, but about one magnetic run in fifty ended in another state."}, "notes": ["The moments are spins alone, and a site's is that within a sphere whose radius is about 0.4 of its atom's shortest bond.", "A label such as Co1 counts that element's sites, in the structure's order.", "The values with spin–orbit coupling rest on a further run, with no atom moved and the spins started along c. All the others leave it out.", "The polarisation is averaged over about 0.1 eV.", "Moments that are too large can reverse the polarisation's sign, as they do in iron.", "r²SCAN puts the magnetic metals Cr, Fe and Co too low in energy beside many of their compounds, so one that has been made can seem unstable, most of all where that element is among its competing phases.", "In our tests r²SCAN made most magnetic metals' net moments too large, a few by over half. A weak moment can be several times too large, and even a large one may not be real."], "caution": "Some of these results are doubtful; see the notes after them.", "structure": {"cell": {"a": 2.806, "c": 15.276}, "sites": [["W", "1a", 0, 0, 0], ["Co", "1d", 0.5, 0.5, 0.5], ["Co", "2h", 0.5, 0.5, 0.1116], ["Co", "2h", 0.5, 0.5, 0.3077], ["Ga", "2g", 0, 0, 0.2109], ["Ga", "2g", 0, 0, 0.4037]], "relaxed_in": "r²SCAN", "starting_structure": "a calculated one from the Alexandria database"}, "values": {"magnetic_order": "ferrimagnetic", "kind_of_order_is_decided_in_this_method": true, "net_moment_μB_per_formula_unit": 0.06, "magnetisation_T": 0.006, "site_moments_μB": {"Co1": [0.46, -0.96], "Co2": [1.32, -1.37], "Co3": [0.92, -0.54]}, "spin_polarisation_at_fermi_level_percent": 6, "with_spin_orbit": {"sizes_of_spin_moments_μB": {"Co": {"from": 0.46, "to": 1.37}}, "net_spin_moment_μB_per_formula_unit": 0.08}, "without_it_on_the_same_k_points": {"sizes_of_spin_moments_μB": {"Co": {"from": 0.46, "to": 1.37}}, "net_spin_moment_μB_per_formula_unit": 0.08}, "list_of_orders": [{"order": "the ground state's order (spins opposed in all of the Co1–Co1 pairs at 2.78 Å, none of the Co2–Co3 pairs at 2.94 Å and all of the Co2–Co2 pairs at 3.46 Å)", "energy_meV_per_magnetic_atom": -53}, {"order": "spins opposed in half of the Co1–Co1 pairs at 2.78 Å, none of the Co2–Co3 pairs at 2.94 Å and all of the Co2–Co2 pairs at 3.46 Å", "energy_meV_per_magnetic_atom": -46}, {"order": "spins opposed in all of the Co1–Co1 pairs at 2.78 Å, none of the Co2–Co3 pairs at 2.94 Å and none of the Co2–Co2 pairs at 3.46 Å", "energy_meV_per_magnetic_atom": -41}, {"order": "parallel spins (0.5 to 0.8 μB on only 3/5 of the Co)", "energy_meV_per_magnetic_atom": 0}]}, "ground_state": {"method": "r²SCAN", "program": "dft", "energy_above_hull_meV_per_atom": 24}, "notes_on_the_results": {"notes": ["By their coarse meshes of k-points, the list's energies can be several meV off.", "Spins are opposed in all of the Co2–Co2 pairs at 2.81 Å and in all of the Co3–Co3 pairs at 2.81 Å.", "This is the lowest state found from 15 collinear starts. The list's distances and energies, per magnetic atom, are from rougher runs with fewer k-points, on the structure relaxed from parallel spins. With the two compared states relaxed and with the full k-points, this state lies 63 meV per magnetic atom below parallel spins. The list leaves out further states, from −28 up. The atoms that count as magnetic here are 9/10 of the Co."]}}